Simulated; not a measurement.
{"formula": "Y3RuSi3", "space_group": "C2/m", "property": "plasma frequency and Fermi velocity", "method": {"name": "r²SCAN", "program": "The DFT code and BoltzTraP2 26.3.1", "known_error": "In our tests on 28 metals, its plasma frequencies missed the measured ones by 13% in the median and were mostly too high, most of all in the magnets Fe and FeSn, at 1.7 and 2.6 times the measured."}, "notes": ["BoltzTraP2 interpolated the bands from 5456 irreducible k-points. The sums over the Fermi surface are at 300 K, without spin–orbit coupling. The plasma frequency is Drude's, unscreened. All electrons are taken to have one mean free path λ, which isn't calculated. Correlations that make electrons heavier are left out.", "These are the figures of the magnetic order that is given, and can change much with that order."], "caution": "The crystal's structure or ground state is in some doubt; see the notes after the results.", "values": {"plasma_frequency_eV": 1.6, "rms_fermi_velocity_1e5_m_per_s": 2.02, "resistivity_times_mean_free_path_1e-16_ohm_m2": 46.8, "lowest_plasma_frequency_eV": 1.39, "highest_plasma_frequency_eV": 1.79, "resistivity_times_mean_free_path_along_best_axis_1e-16_ohm_m2": 41.4, "resistivity_times_mean_free_path_along_worst_axis_1e-16_ohm_m2": 55.2}, "structure": {"cell": {"a": 10.62, "b": 4.224, "c": 13.585, "beta": 111}, "sites": [["Y", "4i", 0.0213, 0, 0.3761], ["Y", "4i", 0.103, 0, 0.9209], ["Y", "4i", 0.2452, 0, 0.2279], ["Ru", "4i", 0.2525, 0, 0.5857], ["Si", "4i", 0.3601, 0, 0.4571], ["Si", "4i", 0.3901, 0, 0.9251], ["Si", "4i", 0.4475, 0, 0.7614]], "relaxed_in": "r²SCAN", "starting_structure": "a calculated one from the Alexandria database"}, "ground_state": {"method": "r²SCAN", "program": "dft", "energy_above_hull_meV_per_atom": 0, "magnetic_order": "antiferromagnetic"}, "notes_on_the_results": {"notes": ["The plasma frequency is 1.79 eV at 4° from [101], 1.59 along b and 1.39 at 11° from [10−1], with a root mean square of 1.60. On their own k-mesh, these sums have 0.49 states per eV and atom at the Fermi level.", "The resistivity times λ is 41.4 × 10⁻¹⁶ Ω m² at 10° from the normal to the bc plane, 45.7 along b and 55.2 at 10° from c, with a harmonic mean of 46.8.", "The remaining notes are on the crystal's structure and ground state.", "Learned potentials relaxed some other structures of this formula and put them higher, and DFT didn't calculate them, so one may still be lower.", "Each spin is spread over several atoms or lies between them. The spin density's absolute value adds up to 0.65 μB per formula unit, and the moments within atomic spheres, without their signs, to 0.23. The state that counts as parallel spins has a net moment of 0.46 μB per formula unit. DFT often gives a metal weak moments that the real one lacks, so this one's may not be real."]}, "run_times": {"this_property": ["r²SCAN single point with band energies, 30 runs (28 atoms, 200 k-points, spin-polarised): from 50 s (bands at 46 k-points) to 22 min (bands at 389 k-points) on 16 vCPUs (Intel Xeon), summing to 2.6 h.", "BoltzTraP2, band interpolation and Boltzmann transport, 5 runs (28 atoms): from 6 s (24 bands, 270 irreducible k-points) to 32 s (26 bands, 2,031 irreducible k-points) on 4 vCPUs, summing to 61 s.", "BoltzTraP2, band interpolation and Boltzmann transport (28 atoms, 26 bands, 5,456 irreducible k-points): 1.7 min on 32 vCPUs (AMD EPYC).", "Together these used 43 vCPU-hours."]}}